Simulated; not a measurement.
{"formula": "Mg4TeSe3", "space_group": "R3m", "property": "point defect", "of": {"defect": "F on Te's site"}, "method": {"name": "HSE06 supercell at one k-point, with the atoms held where r²SCAN+rVV10 left them after a search in PBEsol, and corrected for its size", "program": "VASP 6.6.1, with our DFT code for the band gap and the permittivities, and pydefect 0.10.1 for the correction", "known_error": "Twenty donors' levels were 0.13 eV from measured ones on average, but the eight deeper than 0.1 eV were 0.3 off and the worst 1.2."}, "notes": ["Charges from +1 to −1 were calculated, in a supercell of 56 atoms whose images lie 11.3 Å apart. There, at one mean-value k-point, away from Γ, VASP relaxed eleven defect structures with PBEsol, and then, with r²SCAN+rVV10, the best at each charge that the defect held. A relaxation stops, often at its first step in the second functional, once it is predicted to gain under 4 meV more in the first or 8 meV in the second, and that gain is counted. One that runs out of steps may have up to 50 meV left. The size correction (after Kumagai and Oba) uses a static permittivity of 6.9.", "Only the nearest neighbours are listed, so longer bonds may be left out.", "The remaining notes are on the crystal's structure and ground state.", "The gap in r²SCAN+rVV10 is typically 20 to 30% too narrow, by our tests.", "With spin–orbit coupling a gap in r²SCAN+rVV10 is usually too narrow, so it needn't be nearer the real one than the gap without."], "caution": "Some of these results are doubtful; see the notes after them.", "values": {"host_band_gap_eV": 2.46, "stable_charges": null, "transition_levels": [{"charges": "+1/-1", "above_valence_band_eV": null, "below_conduction_band_eV": null}]}, "structure": {"cell": {"a": 4.278, "c": 42.023}, "sites": [["Mg", "3a", 0, 0, 0], ["Mg", "3a", 0, 0, 0.2403], ["Mg", "3a", 0, 0, 0.4936], ["Mg", "3a", 0, 0, 0.7467], ["Te", "3a", 0, 0, 0.3065], ["Se", "3a", 0, 0, 0.0611], ["Se", "3a", 0, 0, 0.5547], ["Se", "3a", 0, 0, 0.8078]], "relaxed_in": "r²SCAN+rVV10", "starting_structure": "a calculated one, made by putting other elements into a structure from the Materials Project or the Crystallography Open Database and relaxing it with the learned potential PET-OMat"}, "ground_state": {"method": "r²SCAN+rVV10", "program": "our DFT code", "energy_above_hull_meV_per_atom": 37, "magnetic_order": "none"}, "notes_on_the_results": {"notes": ["VASP then ran HSE06 on two of the defect's structures and on the perfect cell, with the atoms held. Those are the states that were stable in r²SCAN or might become so, and the hybrid hasn't tested any other charge. The valence-band top is the perfect cell's highest level, moved by r²SCAN's step from its k-point to the true top, and the gap of 2.5 eV is HSE06's by our DFT code. These values leave out spin–orbit coupling, which narrows the ground state's gap by 0.27 eV.", "As the Fermi level rises through the gap, the defect's charge seems to go from +1 to −1. (+1/−1) isn't settled: at a charge of 0, the search for a trapped electron found only one that has at most a quarter of its orbital on any one atom, and whose depth this method can't give. Such a carrier can still be a small polaron that one atom shares with its neighbours. By r²SCAN or r²SCAN+rVV10, with the self-interaction taken out, most that we examined had over two thirds of their orbital on seven atoms. Whatever that state's energy, the charges +1 and −1 cross 1.99 eV above the valence-band top and 0.46 eV below the conduction-band bottom, so the donor level is at least that deep. The charge of −1 may not be stable at all, since the state at a charge of 0 may lie lower.", "Counting from the valence-band top, the study from r²SCAN+rVV10's energies, in the same gap, has (+1/−1) unsettled at 1.95 eV. Not all of that study's levels are settled.", "At a charge of +1, it has 3 Mg at 2.09 Å, where Te had 4 Mg at 2.72 to 2.78 Å (of which 1 Mg is now 4.40 Å away), and lies 0.9 Å off the site. At a charge of −1, it has 2 Mg at 1.86 to 1.94 Å, where Te had 4 Mg at 2.72 to 2.78 Å (of which 2 Mg are now 3.34 Å away), and lies 1.4 Å off the site, and one Mg atom has moved 1.0 Å towards the defect's site.", "HSE06 often makes so wide a gap too narrow, by a few tenths of an eV or, in the widest, by over 2 eV, so levels may lie further from one edge or both than is given, and one just inside the true gap may be missed."]}, "run_times": {"this_property": ["Our DFT code, r²SCAN single point, 2 runs (8 atoms): 5 s (49 k-points) and 6 s (196 k-points) on 4 vCPUs (AMD EPYC 9R45).", "Our DFT code, r²SCAN single point with band energies, 3 runs (8 atoms): from 6 s (49 k-points, bands at 8 k-points) to 15 s (49 k-points, bands at 41 k-points) on 4 vCPUs, summing to 30 s.", "Our DFT code, HSE06 single point with band energies (8 atoms, 49 k-points, bands at 1 k-point): 48 s on 16 vCPUs (Intel Xeon).", "Our DFT code, r²SCAN DFPT Γ-point phonons, permittivity and Born charges with their ground state (8 atoms, 100 k-points, further k-points of its own for the field's response): 5 s on one H100 GPU.", "pydefect, finite-size charge corrections, 15 runs: 2 to 3 s each on 4 vCPUs, summing to 34 s.", "Its runs, timed or not, include those on the perfect crystal, and the semilocal search for the defect's structures."]}}